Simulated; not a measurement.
{"formula": "BiAsO4", "space_group": "P2_1/c", "property": "electric field gradients and quadrupole couplings", "method": {"name": "r²SCAN", "program": "dft", "known_error": "In our tests on 74 crystals, 83 quadrupole couplings of various elements lay typically 10% from the measured ones, and within 25% four times in five, though small ones can be far off."}, "notes": ["The gradients are for atoms at rest. Vzz is the tensor's principal value of largest size. A coupling is the size of eQVzz/h, for the isotope's tabulated quadrupole moment Q (Stone, IAEA, INDC(NDS)-0833, 2021, and for Bi arXiv:2503.19488). A site's number counts its element's sites in the structure's order. The gradients are calculated with harder PAW data than usual, which can change the gradients at elements other than Bi by about a tenth.", "Spin–orbit coupling is left out, which can move the gradients at and beside Bi. In our tests it moved some heavy elements' by next to nothing, and Bi's in Bi₂Se₃ by over half.", "The remaining notes are on the crystal's structure and ground state.", "With spin–orbit coupling a gap in r²SCAN is usually too narrow, so it needn't be nearer the real one than the gap without."], "caution": "Some of these results are doubtful; see the notes after them.", "values": {"sites": {"Bi": {"Vzz_1e21_V_per_m2": -5.9, "asymmetry": 0.69, "Vzz_axis": "at 52° to its shortest bond (to O)", "isotope": "209Bi", "quadrupole_coupling_size_MHz": 60.2, "highest_NQR_line_MHz": 9.64}, "As": {"Vzz_1e21_V_per_m2": -6.22, "asymmetry": 0.98, "isotope": "75As", "quadrupole_coupling_size_MHz": 46.7, "highest_NQR_line_MHz": 26.9}, "O1": {"Vzz_1e21_V_per_m2": 11.8, "asymmetry": 0.6, "isotope": "17O", "quadrupole_coupling_size_MHz": 7.3, "highest_NQR_line_MHz": 2.06}, "O2": {"Vzz_1e21_V_per_m2": 13.1, "asymmetry": 0.37, "isotope": "17O", "quadrupole_coupling_size_MHz": 8.12, "highest_NQR_line_MHz": 2.37}, "O3": {"Vzz_1e21_V_per_m2": 10.8, "asymmetry": 0.58, "isotope": "17O", "quadrupole_coupling_size_MHz": 6.7, "highest_NQR_line_MHz": 1.9}, "O4": {"Vzz_1e21_V_per_m2": 12.6, "asymmetry": 0.49, "isotope": "17O", "quadrupole_coupling_size_MHz": 7.81, "highest_NQR_line_MHz": 2.25}}}, "structure": {"cell": {"a": 6.744, "b": 7.206, "c": 8.301, "beta": 126.66}, "sites": [["Bi", "4e", 0.1971, 0.1323, 0.2824], ["As", "4e", 0.3137, 0.6636, 0.202], ["O", "4e", 0.1347, 0.6433, 0.6124], ["O", "4e", 0.1629, 0.5035, 0.2372], ["O", "4e", 0.3599, 0.6018, 0.0267], ["O", "4e", 0.3878, 0.2076, 0.1084]], "relaxed_in": "r²SCAN", "starting_structure": "a measured one from the Crystallography Open Database"}, "ground_state": {"method": "r²SCAN", "program": "dft", "energy_above_hull_meV_per_atom": 0, "magnetic_order": "none"}, "notes_on_the_results": {"notes": ["By Löwdin's projections, Bi's p orbital along the axis of Vzz holds 0.49 electrons, and the two across it 0.47 each on average. These counts move charge from anions to cations, so they compare only between sites with like neighbours, and to about 0.03 electron. In our tests an imbalance of under 0.2 electron followed the gradient poorly.", "Where the asymmetry is near 1, Vzz's sign and axis say little.", "The remaining notes are on the crystal's structure and ground state.", "Without spin–orbit coupling, a wide gap in r²SCAN of an oxide of Bi is typically within about 10% of the measured edge of absorption."]}, "run_times": {"this_property": ["r²SCAN single point with electric field gradients (24 atoms, 126 k-points, 800 eV cutoff): 28 s on 16 vCPUs (AMD EPYC).", "r²SCAN single point (24 atoms, 126 k-points): 13 s on 16 vCPUs (AMD EPYC).", "Together these used 11 vCPU-minutes."]}}